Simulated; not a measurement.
{"formula": "Rb3MgHg2Cl9", "space_group": "P-3m1", "property": "relaxed structure and formation energy", "method": {"name": "r²SCAN+rVV10", "program": "dft"}, "notes": ["A learned potential took the relaxation's first steps, and DFT finished it. No distortion of lower symmetry was looked for, except any that an order of spins or orbitals brings, so the crystal may be unstable against one.", "The values with spin–orbit coupling rest on a further run, with no atom moved. All the others leave it out.", "The hull is built from a list of measured and predicted phases of these elements, in the same method. Most of those were relaxed by a learned potential and then loosely by DFT, which in a few left the potential's cell as it was.", "A label such as Rb1 counts that element's sites, in the structure's order.", "The formation energy is relative to bcc Rb, hcp Mg, solid Hg and Cl₂ molecules.", "Our list of phases has no other structure of this formula, so none was compared.", "The gap of a halide in r²SCAN+rVV10 is typically 25 to 35% too narrow, by our tests."], "structure": {"cell": {"a": 7.288, "c": 8.94}, "sites": [["Rb", "1a", 0, 0, 0], ["Rb", "2d", "1/3", "2/3", 0.3321], ["Mg", "1b", 0, 0, 0.5], ["Hg", "2d", "1/3", "2/3", 0.825], ["Cl", "3e", 0.5, 0, 0], ["Cl", "6i", 0.161, 0.839, 0.6594]], "relaxed_in": "r²SCAN+rVV10", "before_relaxation": {"source": "a calculated one from the Alexandria database", "space_group": "P-3m1", "cell": {"a": 7.435, "c": 9.127}, "sites": [["Rb", "1a", 0, 0, 0], ["Rb", "2d", "1/3", "2/3", 0.3332], ["Mg", "1b", 0, 0, 0.5], ["Hg", "2d", "1/3", "2/3", 0.825], ["Cl", "3e", 0.5, 0, 0], ["Cl", "6i", 0.1607, 0.8393, 0.6587]]}}, "values": {"formation_energy_eV_per_atom": -1.714, "energy_above_hull_meV_per_atom": 37, "cohesive_energy_eV_per_atom": 2.89, "band_gap_eV": 1.27, "gap_is_direct": false, "least_direct_gap_eV": 1.43, "density_g_per_cm3": 4.04, "volume_Å3_per_atom": 27.42, "magnetic_order": "none", "formation_energy_with_spin_orbit_eV_per_atom": -1.71, "band_gap_with_spin_orbit_eV": 1.22, "least_direct_gap_with_spin_orbit_eV": 1.37, "dimensions_of_bonding": 3, "is_polar": false, "nearest_neighbours_Å": {"Mg–Cl": 2.48, "Hg–Cl": 2.62, "Rb–Cl": 3.64}, "neighbours": {"Rb1": "12 Cl (6 at 3.64 and 6 at 3.66 Å) [RbCl₁₂ cuboctahedron]", "Rb2": "12 Cl (3 at 3.64 and 9 at 3.65 Å) [RbCl₁₂ cuboctahedron]", "Mg": "6 Cl at 2.48 Å [MgCl₆ octahedron]", "Hg": "6 Cl (3 at 2.62 and 3 at 2.63 Å) [HgCl₆ octahedron]", "Cl1": "2 Hg at 2.62 Å (180° apart) and 4 Rb at 3.64 Å", "Cl2": "1 Mg at 2.48 Å, 1 Hg at 2.63 Å and 4 Rb (3 at 3.65 and 1 at 3.66 Å)"}, "lowest_mixture_of_other_formulas": [{"formula": "RbHgCl3", "space_group": "Pnma", "share_of_atoms": 0.667, "formation_energy_eV_per_atom": -1.474, "structure_is_by_analogy": true}, {"formula": "RbMgCl3", "space_group": "P6_3/mmc", "share_of_atoms": 0.333, "formation_energy_eV_per_atom": -2.307, "structure_is_from": "the Materials Project"}], "energy_above_that_mixture_meV_per_atom": 37}, "notes_on_the_results": {"notes": ["Through its 6 Cl, Mg shares corners with 6 Hg. Through its 6 Cl, Hg shares corners with 3 Mg and 3 Hg (Hg–Cl–Hg 180°). That count leaves out Rb.", "No moments survive from a start with parallel spins.", "The band gap is indirect, from A to Γ. The least direct gap lies at Γ."], "on_the_method": {"known_error": "On compounds with a large volume per atom in our tests, it missed measured formation enthalpies by 0.06 eV per atom and volumes by 1.7% on average. Its competing phases and elements may have used any of our builds. Put on one zero, their energies agreed within 0.13 meV per atom in nine of ten, but about one magnetic run in fifty ended in another state."}}, "run_times": {"relaxation_and_ground_state": ["The learned potential PET-MAD, first guess at the structure, which DFT may not use (15 atoms): 8 s on 4 vCPUs (AMD EPYC).", "r²SCAN+rVV10 single point, 3 runs (15 atoms): from 11 s (18 k-points) to 24 s (18 k-points, spin-polarised) on 4 vCPUs (Intel Xeon), summing to 55 s.", "r²SCAN+rVV10 relaxation (15 atoms, 18 k-points, 5 steps): 24 s on 4 vCPUs (Intel Xeon).", "r²SCAN+rVV10 single point with band energies (15 atoms, 36 k-points, bands at 25 k-points): 9 s on 16 vCPUs (Intel Xeon).", "r²SCAN+rVV10 single point with band energies (15 atoms, 36 k-points, bands at 6 k-points): 12 s on 4 vCPUs (Intel Xeon).", "r²SCAN+rVV10+SOC single point with band energies (15 atoms, 18 k-points, bands at 8 k-points): 9 s on 16 vCPUs (Intel Xeon).", "Together these used 11 vCPU-minutes."]}}